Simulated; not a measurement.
{"formula": "Fr2Rh3Se4", "space_group": "Fmmm", "property": "refractive index and optical absorption", "method": {"name": "r²SCAN+rVV10 by independent particles, moved to HSE06's gap, without excitons, local fields, phonons or spin–orbit coupling", "program": "dft", "known_error": "We have no test on magnets, and in our tests on 54 other crystals with direct gaps over 1.2 eV, it missed the refractive index measured below the gap by 3% on average."}, "notes": ["Spin–orbit coupling, which is left out, may change the gap and this spectrum.", "The onsets share the error of HSE06's gap. In our one test on a magnet of a 4d or 5d metal HSE06's gap was about 2 eV wider than the measured one, and in 44 magnetic insulators of 3d metals it missed by 0.7 eV on average.", "The remaining notes are on the crystal's structure and ground state.", "Nearly all the compounds of Fr from which the hull is built are copies of like elements' compounds, so a missing competing phase is likelier than usual.", "Without a U, the gap in r²SCAN+rVV10 of a compound with moments on an open d shell can be several times too narrow.", "The magnetic orders were compared without spin–orbit coupling, which is strong on Rh, and can change which is lowest.", "r²SCAN+rVV10 can choose the wrong magnetic order, or give one to a crystal that really has none."], "caution": "Some of these results are doubtful; see the notes after them.", "structure": {"cell": {"a": 6.267, "b": 10.763, "c": 15.084}, "sites": [["Fr", "8i", 0, 0, 0.3412], ["Rh", "4a", 0, 0, 0], ["Rh", "8e", 0.25, 0.25, 0], ["Se", "16m", 0, 0.1672, 0.1099]], "relaxed_in": "r²SCAN+rVV10", "starting_structure": "a guess, made by putting other elements into another crystal's structure, with its cell estimated from like compounds, by learned potentials and a fit to DFT's volumes"}, "values": {"refractive_index_at_long_wavelengths": 2.78, "electronic_permittivity": 7.73, "refractive_index_at_589_nm": 3.51, "refractive_index_at_589_nm_by_polarisation": {"along a": 3.87, "along b": 3.79, "along c": 2.77}, "birefringence_at_long_wavelengths": 0.324, "birefringence_at_589_nm": 1.109, "abbe_number": null, "onset_of_direct_absorption_at_1_per_μm_eV": 1.72, "onset_above_band_gap_eV": 0.17, "onset_of_direct_absorption_at_10_per_μm_eV": 2.21, "direct_absorption_at_589_nm_per_μm": 0.62, "efficiency_of_an_ideal_solar_cell_0.5_μm_thick_by_direct_absorption_percent": 22.7}, "ground_state": {"method": "r²SCAN+rVV10", "program": "dft", "energy_above_hull_meV_per_atom": 0, "magnetic_order": "antiferromagnetic", "kind_of_order_is_decided_in_this_method": false}, "notes_on_the_results": {"notes": ["Every transition is moved up by 0.83 eV, which makes the least direct gap 1.59 eV, as in HSE06. The band gap in HSE06 is 1.55 eV, and without phonons nothing is absorbed between the two.", "The transition across r²SCAN+rVV10's least direct gap is forbidden or nearly so: its Kane energy 2|p|²/m is under 0.01 eV. The first transition at that point whose mean Kane energy is 1 eV or more lies 2.00 eV higher.", "Some polarisation reaches 1 per μm at 1.70 eV, and each has done so by 2.15 eV. But they don't all reach it at once until 2.42 eV. By axis, it is first reached at 1.72 eV along a, 2.14 eV along b and 1.70 eV along c.", "Up to 9 eV, the mean ε₂, smoothed by 0.1 eV, has peaks of 7.9 at 2.8 eV, 11 at 3.5 eV, 6.7 at 5.8 eV and 5.1 at 7.7 eV.", "Light of 589 nm lies above the direct gap, so the index there is the real part of a complex one, which we haven't tested and which can change fast with the wavelength. The mean index rises by 0.2251 from 656 to 486 nm, for an Abbe number of 11.2, which doesn't count, since the crystal absorbs at or near those wavelengths.", "Sunlight (AM1.5G) offers 27.2 mA/cm² above the band gap of 1.55 eV, of which a film 500 nm thick on a mirror, with no reflection at its front, absorbs 19.8. With only the radiative loss of a perfect absorber with that gap, a film's efficiency would be 22.7%. That is as uncertain as the absorption near the edge.", "The shift exceeds the gap that it corrects, so the strength of the absorption near the edge is uncertain. Where that absorption is strong, the index is uncertain too, even at long wavelengths. In a magnet one shift for all transitions is crude, and those within an ion's own shell, which colour many such crystals, are missing.", "HSE06 can hold up moments and open a false gap in a compound of a 4d or 5d metal that is really a metal, as many ruthenates and molybdates are.", "The remaining notes are on the crystal's structure and ground state.", "The magnetic order is undecided, since the lowest states are too close to rank with confidence."]}, "run_times": {"this_property": ["HSE06 single point with band energies (18 atoms, 12 k-points, bands at 3 k-points, spin-polarised): 41 s on 32 vCPUs (Intel Xeon).", "r²SCAN+rVV10 single point with independent-particle optics, 2 runs (18 atoms, 96 k-points, spin-polarised): 1.7 min (1 k-point for the optics, 58 empty bands) and 77 min (121 empty bands, k·p interpolation between the k-points) on 16 vCPUs (Intel Xeon).", "Together these used 21 vCPU-hours."]}}